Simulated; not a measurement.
{"formula": "LaRuGe2Si", "space_group": "I4mm", "property": "Mössbauer parameters", "of": {"nucleus": "99Ru"}, "method": {"name": "r²SCAN", "program": "dft", "known_error": "In our tests its isomer shifts missed 11 measured ones by 0.06 mm/s on average, of a range of 1.9."}, "notes": ["The parameters are for atoms at rest. Velocities are for the γ ray of 89.4 keV. The coupling is eQVzz, for the excited level's tabulated quadrupole moment Q of +231 mb (Stone, IAEA, INDC(NDS)-0833, 2021).", "The isomer shift is against Ru metal, from the density at the nucleus by a straight line that is fitted to the measured shifts of 11 sites. Four of those are complex ions, which we calculated in salts of our own choice. We haven't compared this nucleus's calculated couplings with measured ones."], "values": {"sites": {"Ru": {"isomer_shift_mm_per_s": -0.27, "quadrupole_coupling_mm_per_s": -0.14, "Vzz_1e21_V_per_m2": -1.8, "asymmetry": 0, "Vzz_axis": "along c (towards a neighbouring Si)"}}}, "structure": {"cell": {"a": 4.405, "c": 9.967}, "sites": [["La", "2a", 0, 0, 0], ["Ru", "2a", 0, 0, 0.3471], ["Ge", "4b", 0, 0.5, 0.2394], ["Si", "2a", 0, 0, 0.577]], "relaxed_in": "r²SCAN", "starting_structure": "a calculated one from the Open Quantum Materials Database"}, "ground_state": {"method": "r²SCAN", "program": "dft", "energy_above_hull_meV_per_atom": 66, "magnetic_order": "none"}, "notes_on_the_results": {"notes": ["By Löwdin's projections, Ru's d orbitals hold 7.54 electrons, and dxy + dx²−y² − (dxz + dyz)/2 − dz² is −0.04, with z along the axis of Vzz. These counts move charge from anions to cations, so they compare only between sites with like neighbours, and to about 0.03 electron. A positive imbalance makes Vzz more positive, but uneven p orbitals, which aren't counted, often outweigh it."]}, "run_times": {"this_property": ["r²SCAN single point with electric field gradients, 2 runs (5 atoms): 26 s (2,025 k-points) and 45 s (4,500 k-points) on 4 vCPUs (AMD EPYC).", "r²SCAN single point (5 atoms, 972 k-points): 16 s on 4 vCPUs (AMD EPYC).", "Together these used 5.8 vCPU-minutes."]}}